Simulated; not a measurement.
{"formula": "Ni2ZrSn", "space_group": "Fm-3m", "property": "sound speeds, the Debye temperature, and rough estimates of the thermal conductivity", "method": {"name": "Christoffel's equation for sound, starting from the crystal as relaxed in optB88-vdW", "program": "VASP 6.6.1", "run_in": "optB88-vdW", "by_quantity": ["Debye temperature, longitudinal speed of sound, transverse speed of sound: optB88-vdW, from the elastic constants"], "in_general": "The elastic constants, from strained cells in the ground state's own method, give the speeds and the Debye temperature. Cahill's model gives the conductivity of a glass, and Slack's formula a rough one for the crystal, with no scattering calculated and the anharmonicity guessed from Poisson's ratio. In our test on 51 measured crystals, with r²SCAN's elastic constants, Slack's was typically off by a factor of 2.6, either way. The ground state's own program gives the stresses. Our own scripts fit the elastic constants to them, and apply the published formulas."}, "values": {"longitudinal_sound_speed_of_a_polycrystal_in_km/s": 4.91, "shear_sound_speed_of_a_polycrystal_in_km/s": 2.27, "Debye_mean_of_the_sound_speeds_in_km/s": 2.52, "highest_sound_speed_in_any_direction_in_km/s": 5.24, "lowest_sound_speed_in_any_direction_in_km/s": 1.69, "acoustic_impedance_of_a_polycrystal_in_MRayl": 42.5, "Debye_temperature_from_the_elastic_constants_in_K": 300, "least_lattice_thermal_conductivity_at_300_K_by_Cahill's_model_in_W/(m_K)": 0.76, "lattice_thermal_conductivity_at_300_K_by_Slack's_formula_in_W/(m_K)": null}, "structure": {"cell": {"a": 6.307}, "sites": [["Ni", "8c", 0.25, 0.25, 0.25], ["Zr", "4a", 0, 0, 0], ["Sn", "4b", 0.5, 0.5, 0.5]], "relaxed_in": "optB88-vdW", "starting_structure": "a measured one from the Crystallography Open Database"}, "notes_on_the_results": {"notes": ["Sound, from the elastic constants by VASP's optB88-vdW: in a polycrystal 4.91 km/s lengthwise and 2.27 in shear, from a bulk modulus of 149 GPa, a shear modulus of 44.6 GPa and a density of 8.67 g/cm³. Its acoustic impedance is 42.5 MRayl.", "The three waves' speeds in km/s are 4.58, 2.76 and 2.76 along a. Over all directions they range from 1.69 to 5.24.", "Debye temperature: 300 K, from a mean speed of 2.52 km/s, which is over the single crystal's directions and weights the slowest waves most.", "Cahill's model gives 0.76 W/(m K) at 300 K for the conductivity that its lattice would have as a glass, which is roughly the least that it could have.", "In optB88-vdW it is a metal, whose electrons carry and scatter heat, so Slack's estimate is left out."]}, "run_times": {"this_calculation": ["The learned potential PET-OMat, finite-difference Hessian to precondition DFT's relaxation, 2 runs (4 atoms): 7 to 8 s each on 4 vCPUs (Intel Xeon).", "VASP, optB88-vdW relaxation in a fixed cell for the elastic constants, 2 runs (4 atoms, 17×17×17 k-mesh, 2 steps): 11 min each on 16 vCPUs.", "Together these used 5.6 vCPU-hours."]}}